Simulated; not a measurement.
{"material": "amorphous Bi₆₈Si₃₂ oxide", "family": "optical oxide films and glasses", "design": {"base": "Bi", "second": "Si", "second_percent": 32, "third": null, "third_percent": 0, "fourth": null, "fourth_percent": 0}, "nominal_atomic_percent": {"Bi": 25.56, "O": 62.41, "Si": 12.03}, "method": "One cell of this glass, which learned potentials quenched from the melt and DFT then relaxed. One cell's values scatter about the glass's. Springs kept the hot anions from pairing. So fast a quench leaves more disorder than a real glass has, and the composition may really crystallise or unmix. VASP then calculated the cells in r²SCAN+rVV10 at one k-point, without spin. A cell counts as relaxed if no force is over 0.15 eV/Å. A learned potential proposes how the ions follow a strain or a field, and directions in which it slides are pinned. That can leave one cell's modulus a fifth too high. The moduli are Voigt's averages, an upper bound. Neighbours are counted within 1.32 times the cation's usual distance to its three nearest anions, and their means are over the cations. The mean bond length averages each kind of bond's median. The formation energy is from the elements' crystals and molecules, whose runs had their own cutoff and k-meshes, with no correction. The electrons' responses are plain r²SCAN's. The spectrum is of independent electrons on a finer mesh, with the empty bands raised by HSE06's shift. Tauc's line is fitted where α is 30,000 to 200,000 per cm, and no gap is given where it ends well below the cells' lowest transitions. The index is at 633 nm, from ε∞ in a finite field, with that spectrum's dispersion.", "check_against_measurements": {"summary": "Against measurements on dense films and bulk glasses of oxides and oxynitrides, this method's mean error, and its root-mean-square error in a change, were: density 1% low and 5% (45 cases); Young's modulus 18% low and 21% (29 cases); index 1% high and 3% (34 cases); dielectric constant κ 3% low and 37% (76 cases); Tauc gap 13% low and 23% (31 cases, and 1 with no value). Over amorphous materials of all sorts, they were 1% high and 2% for 50 bond lengths, and 1% high and 13% for 53 coordination numbers. No formation energy or thermal conductivity was compared.", "properties": {"density": {"bar": "met", "least_change_taken_as_resolved": "12%"}, "Young's modulus": {"bar": "missed, with an error in a change of 21% (23% among films), against a bar of 11% and 64% for predicting no change", "least_change_taken_as_resolved": "26%"}, "refractive index": {"bar": "missed, with an error in a change of 4.1% among films, against a bar of 3.5% and 19% for predicting no change", "least_change_taken_as_resolved": "7%"}, "dielectric constant κ": {"bar": "missed, with an error in a change of 37% (45% among films), against a bar of 15% and 90% for predicting no change", "least_change_taken_as_resolved": "57%"}, "Tauc gap": {"bar": "missed, with an error in a change of 23%, against a bar of 9% and 39% for predicting no change", "least_change_taken_as_resolved": "26%"}, "mean bond length": {"bar": "missed, with an error in a change of 2.7% among films, against a bar of 2% and 22% for predicting no change", "least_change_taken_as_resolved": "4%"}, "mean coordination number": {"bar": "missed, with an error in a change of 13% (15% among films), against a bar of 10% and 69% for predicting no change", "least_change_taken_as_resolved": "17%"}}}, "atoms_in_the_cell": {"Bi": 26, "O": 63, "Si": 12}, "density_g_per_cm3": 7.197, "youngs_modulus_gpa": 59.911, "mean_coordination": 5.105, "mean_bond_length_angstrom": 2.156, "formation_energy_ev_per_atom": -1.942, "bulk_modulus_gpa": 45.681, "shear_modulus_gpa": 23.377, "hse06_gap_between_levels_at_gamma_ev": 3.51, "failures": ["It gave no response to a field. Its Born charges missed their sum rule by over 0.1 e an atom, as a stalled run's can, and it is left out."], "structure_from_the_learned_potential": {"cubic_cell_side_angstrom": 11.744, "positions_angstrom": {"Bi": [[3.738, 9.549, 3.583], [7.36, 8.185, 9.093], [11.507, 0.006, 8.263], [2.949, 0.755, 10.452], [10.124, 3.691, 7.767], [0.186, 5.856, 5.133], [1.874, 7.542, 1.417], [10.93, 7.574, 8.072], [4.027, 1.858, 2.042], [6.743, 6.993, 5.51], [4.502, 5.759, 11.509], [10.868, 2.582, 3.179], [6.32, 10.727, 1.306], [5.348, 1.467, 5.06], [0.012, 9.639, 4.787], [0.557, 11.545, 1.556], [8.301, 5.027, 10.761], [5.95, 4.678, 8.189], [7.864, 4.627, 2.432], [9.714, 8.359, 0.077], [0.471, 3.511, 11.513], [3.561, 7.45, 7.706], [5.548, 11.312, 8.824], [1.856, 2.704, 7.614], [8.606, 10.245, 6.402], [9.09, 1.71, 0.143]], "O": [[4.305, 7.69, 9.726], [1.423, 6.976, 8.58], [4.914, 3.646, 0.5], [6.019, 6.467, 1.06], [7.27, 5.045, 6.093], [9.175, 7.038, 10.047], [5.939, 6.781, 7.623], [6.107, 5.479, 10.194], [4.786, 6.31, 5.199], [11.73, 6.959, 2.866], [3.763, 9.778, 7.659], [7.149, 3.437, 4.028], [9.199, 3.222, 5.852], [7.928, 11.353, 2.642], [11.701, 4.499, 1.765], [8.077, 4.605, 8.698], [6.658, 2.475, 6.386], [10.695, 5.596, 6.981], [9.95, 0.357, 10.304], [2.538, 9.602, 10.178], [1.61, 5.439, 10.848], [7.278, 0.179, 9.999], [4.428, 0.135, 6.388], [10.869, 10.491, 6.502], [11.336, 1.718, 1.172], [9.911, 6.319, 0.939], [10.079, 3.393, 10.892], [6.748, 9.93, 7.824], [7.771, 8.436, 1.065], [11.507, 7.875, 5.932], [5.118, 10.061, 10.59], [8.698, 9.714, 10.081], [0.819, 4.355, 8.602], [11.63, 2.062, 7.244], [4.774, 2.176, 10.016], [2.537, 1.42, 0.679], [9.101, 11.494, 8.051], [0.042, 9.601, 9.251], [10.305, 10.592, 1.542], [9.744, 5.225, 3.35], [7.247, 6.762, 3.269], [0.537, 8.61, 11.705], [3.441, 7.281, 3.141], [7.246, 2.924, 11.095], [9.096, 2.867, 2.085], [2.218, 6.612, 5.425], [5.626, 1.195, 0.592], [3.824, 2.83, 5.365], [3.356, 5.289, 8.733], [2.109, 2.298, 3.343], [2.069, 0.132, 7.634], [0.881, 11.206, 11.215], [10.383, 0.466, 3.556], [2.346, 10.376, 5.406], [3.759, 8.342, 0.428], [5.781, 8.892, 2.529], [3.09, 4.751, 3.725], [4.531, 11.398, 2.511], [1.378, 3.762, 5.519], [9.632, 9.76, 4.037], [1.972, 9.448, 2.41], [8.771, 8.327, 7.363], [1.484, 2.011, 9.767]], "Si": [[9.482, 10.976, 2.937], [6.679, 7.627, 1.982], [3.4, 6.228, 4.365], [5.69, 2.497, 11.325], [8.717, 11.281, 9.642], [3.078, 10.943, 6.747], [10.789, 5.8, 2.193], [0.961, 9.678, 10.571], [3.932, 8.938, 10.691], [2.549, 3.372, 4.465], [1.801, 5.508, 9.234], [7.644, 3.535, 5.572]]}}, "structure_relaxed_by_dft": {"cubic_cell_side_angstrom": 11.607, "positions_angstrom": {"Bi": [[3.737, 9.475, 3.578], [7.102, 8.14, 8.976], [11.419, 0.002, 8.173], [2.71, 0.531, 10.396], [10.028, 3.524, 7.652], [0.186, 5.765, 5.07], [1.864, 7.392, 1.465], [10.695, 7.467, 7.989], [3.928, 1.888, 1.912], [6.809, 6.923, 5.512], [4.355, 5.757, 11.199], [10.694, 2.611, 3.319], [6.261, 10.628, 1.213], [5.429, 1.353, 4.961], [0.012, 9.486, 4.681], [0.562, 11.464, 1.681], [8.203, 4.981, 10.634], [5.848, 4.308, 8.117], [7.679, 4.608, 2.388], [9.6, 8.325, 11.606], [0.468, 3.461, 11.476], [3.579, 7.255, 7.524], [5.57, 11.459, 8.828], [1.924, 2.664, 7.596], [8.5, 10.225, 6.304], [9.023, 1.67, 0.272]], "O": [[4.351, 7.619, 9.597], [1.385, 6.876, 8.454], [4.535, 3.582, 0.23], [5.999, 6.424, 0.885], [7.389, 4.977, 6.061], [9.046, 6.949, 9.813], [5.964, 6.862, 7.514], [6.04, 5.37, 9.988], [4.795, 6.202, 5.217], [11.52, 6.957, 2.843], [3.683, 9.442, 7.376], [6.93, 3.387, 4.01], [9.168, 3.049, 5.636], [7.814, 11.286, 2.638], [11.53, 4.476, 1.83], [7.953, 4.165, 8.653], [6.656, 2.419, 6.386], [10.529, 5.461, 6.895], [9.989, 0.402, 10.205], [2.49, 9.46, 9.934], [1.376, 5.501, 10.819], [7.318, 0.346, 9.982], [4.497, 0.039, 6.338], [10.736, 10.341, 6.42], [11.163, 1.727, 1.24], [9.647, 6.244, 0.975], [9.969, 3.378, 10.849], [6.682, 10.002, 7.811], [7.624, 8.505, 0.943], [11.34, 7.742, 5.841], [5.049, 10.019, 10.464], [8.633, 9.673, 9.973], [0.758, 4.249, 8.587], [11.596, 1.954, 7.062], [5.328, 2.534, 9.449], [2.308, 1.328, 0.739], [9.048, 11.5, 7.962], [11.529, 9.413, 9.216], [10.156, 10.442, 1.502], [9.579, 5.163, 3.392], [7.18, 6.76, 3.132], [0.55, 8.418, 11.605], [3.547, 7.194, 3.088], [7.118, 2.996, 11.497], [8.937, 2.801, 2.195], [2.231, 6.581, 5.319], [5.152, 1.136, 0.111], [3.851, 2.683, 5.275], [3.274, 5.122, 8.927], [2.068, 2.265, 3.295], [2.217, 0.081, 7.688], [0.939, 10.991, 11.135], [10.334, 0.394, 3.539], [2.276, 10.419, 5.283], [3.649, 8.311, 0.401], [5.671, 8.855, 2.393], [3.128, 4.668, 3.674], [4.493, 11.347, 2.489], [1.471, 3.726, 5.535], [9.448, 9.593, 3.996], [1.942, 9.327, 2.448], [8.587, 8.27, 7.221], [1.336, 1.88, 9.662]], "Si": [[9.349, 10.822, 2.908], [6.588, 7.585, 1.851], [3.453, 6.146, 4.315], [5.604, 2.582, 11.054], [8.719, 11.235, 9.559], [3.098, 10.773, 6.65], [10.578, 5.771, 2.209], [0.936, 9.462, 10.452], [3.897, 8.866, 10.527], [2.582, 3.299, 4.431], [1.682, 5.457, 9.219], [7.605, 3.467, 5.492]]}}, "run_times": ["melt and quench on the learned potential PET-MAD-S 1.6 (with VASP's single points, to correct its pressure), 6 runs (96 to 101 atoms): 6,877 to 7,739 s each on 4 vCPUs (AMD EPYC).", "r²SCAN+rVV10 relaxation in VASP, 6 runs (96 to 101 atoms): 520 to 1,922 s each on 16 vCPUs (AMD EPYC, Intel Xeon).", "r²SCAN response to a field in VASP, 3 runs (96 to 101 atoms): 2,702 to 3,757 s each on 16 vCPUs (AMD EPYC, Intel Xeon).", "a step, with no result, 3 runs: 2,482 to 4,158 s each on 16 vCPUs (AMD EPYC).", "r²SCAN+rVV10 elastic constants in VASP, 5 runs (96 to 101 atoms): 689 to 1,925 s each on 16 vCPUs (AMD EPYC, Intel Xeon).", "HSE06 levels in VASP, 4 runs (96 to 101 atoms): 175 to 330 s each on 16 vCPUs (AMD EPYC).", "r²SCAN optical spectrum in VASP, 4 runs (96 to 101 atoms): 396 to 922 s each on 16 vCPUs (AMD EPYC, Intel Xeon).", "r²SCAN response to a field in VASP, with no result: 6,081 s on 16 vCPUs (AMD EPYC).", "r²SCAN+rVV10 elastic constants in VASP, with no result: 1,148 s on 16 vCPUs (AMD EPYC)."]}